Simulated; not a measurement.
{"formula": "SnSeS", "space_group": "P3m1", "property": "Seebeck coefficient against doping and temperature", "of": {"carriers": "holes"}, "method": {"name": "Boltzmann equation at a constant relaxation time, on r²SCAN's bands with spin–orbit coupling and without rVV10", "program": "The DFT code and BoltzTraP2 26.3.1", "known_error": "In our only tests with gaps over 1 eV in r²SCAN, on three oxides and TiCoSb, whose gaps reach 2.2 eV, it fell short of all 14 measured coefficients, typically by a third."}, "notes": ["BoltzTraP2 interpolated the bands from 451 k-points that symmetry leaves distinct, and misses further points near the edges by about 2 meV.", "Each mass is that of one parabolic band with as many holes and the same conductivity or Seebeck coefficient. Those are of the holes alone, and count the undoped crystal's own among them.", "The values without an axis are for grains of all orientations side by side.", "While one sign of carrier conducts, the coefficient depends on how the relaxation time changes with energy, and not on its length. The second set of values has scattering in proportion to the density of states, which in doped crystals missed measurements by more, nearly always falling short, and sometimes had the wrong sign.", "Doping only moves the Fermi level in the static crystal's bands, which is crude at 10²¹ per cm³. Phonon drag and polarons are left out, and whether the crystal can be so doped or so heated isn't calculated.", "The remaining notes are on the crystal's structure and ground state.", "The gap in r²SCAN+rVV10 is typically 20 to 30% too narrow, by our tests.", "With spin–orbit coupling a gap in r²SCAN+rVV10 is usually too narrow, so it needn't be nearer the real one than the gap without."], "caution": "Some of these results are doubtful; see the notes after them.", "structure": {"cell": {"a": 3.744, "c": 6.097}, "sites": [["Sn", "1a", 0, 0, 0], ["Se", "1b", "1/3", "2/3", 0.2611], ["S", "1c", "2/3", "1/3", 0.7624]], "relaxed_in": "r²SCAN+rVV10", "starting_structure": "a calculated one from the Materials Project"}, "values": {"net_doping_per_cm3": [1e+18, 1e+19, 1e+20, 1e+21], "seebeck_coefficient_microvolt_per_K": {"300 K": [569, 375, 210, 89], "600 K": [715, 518, 325, 158], "900 K": [384, 586, 396, 216]}, "seebeck_coefficient_with_scattering_by_density_of_states_microvolt_per_K": {"300 K": [444, 249, 80, 43], "600 K": [589, 392, 204, 82], "900 K": [49, 466, 285, 129]}, "seebeck_coefficient_by_axis_microvolt_per_K": {"a": {"300 K": [563, 369, 202, 80], "600 K": [702, 505, 312, 146], "900 K": [362, 572, 382, 203]}, "c": {"300 K": [696, 503, 333, 148], "600 K": [809, 611, 412, 212], "900 K": [488, 654, 461, 264]}}, "conductivity_over_relaxation_time_1e18_per_ohm_m_s": {"300 K": [0.03, 0.29, 2.5, 17], "600 K": [0.019, 0.19, 1.9, 16], "900 K": [0.023, 0.16, 1.6, 15]}, "conductivity_over_relaxation_time_by_axis_1e18_per_ohm_m_s": {"a": {"300 K": [0.042, 0.41, 3.5, 22], "600 K": [0.025, 0.25, 2.4, 19], "900 K": [0.029, 0.2, 2.0, 18]}, "c": {"300 K": [0.0041, 0.042, 0.45, 7.3], "600 K": [0.0069, 0.069, 0.71, 8.3], "900 K": [0.012, 0.085, 0.85, 9.2]}}, "undoped_seebeck_coefficient_microvolt_per_K": {"600 K": -571, "900 K": -423}, "undoped_seebeck_coefficient_with_scattering_by_density_of_states_microvolt_per_K": {"600 K": -708, "900 K": -571}, "undoped_seebeck_coefficient_by_axis_microvolt_per_K": {"a": {"600 K": -552, "900 K": -439}, "c": {"600 K": -672, "900 K": -339}}, "undoped_conductivity_over_relaxation_time_1e18_per_ohm_m_s": {"600 K": 0.00034, "900 K": 0.024}, "undoped_conductivity_over_relaxation_time_by_axis_1e18_per_ohm_m_s": {"a": {"600 K": 0.00044, "900 K": 0.031}, "c": {"600 K": 0.00016, "900 K": 0.011}}, "undoped_carriers_of_each_sign_per_cm3": {"600 K": 4200000000000000.0, "900 K": 3.2e+17}, "fermi_level_below_the_valence_band_top_eV": {"300 K": [-0.1, -0.04, 0.03, 0.13], "600 K": [-0.28, -0.16, -0.04, 0.11], "900 K": [-0.49, -0.32, -0.14, 0.07]}, "conductivity_mass_in_electron_masses": {"300 K": [0.95, 0.97, 1.1, 1.6], "600 K": [1.5, 1.5, 1.5, 1.8], "900 K": [1.7, 1.7, 1.8, 1.9]}, "seebeck_mass_in_electron_masses": {"300 K": [1.8, 1.8, 2.3, 3.1], "600 K": [2.8, 2.8, 2.9, 3.3], "900 K": [3.3, 3.3, 3.4, 3.7]}, "highest_power_factor_over_relaxation_time_1e10_W_per_m_K2_s": {"300 K": 15, "600 K": 39, "900 K": 68}, "doping_at_that_power_factor_per_cm3": {"300 K": 5e+20, "600 K": 1e+21, "900 K": 1e+21}, "seebeck_coefficient_at_that_power_factor_microvolt_per_K": {"300 K": 125, "600 K": 158, "900 K": 216}, "gap_of_these_bands_eV": 1.1}, "ground_state": {"method": "r²SCAN+rVV10", "program": "dft", "energy_above_hull_meV_per_atom": 14, "magnetic_order": "none"}, "notes_on_the_results": {"notes": ["The undoped crystal's own electrons and holes change the coefficient by 10 μV/K or more up to 10¹⁸ per cm³ at 900 K, and the second set's often at heavier doping and lower temperature too. Those values hang on the gap, and on giving electrons and holes the same relaxation time. r²SCAN usually makes a gap too narrow. HSE06 gives these bands a gap of 1.48 eV.", "The bands have a gap of 1.10 eV, against a gap of 1.22 eV without spin–orbit coupling.", "Within 0.3 eV of their top, the valence bands have maxima at A (one valley) and at A (one valley, 0.27 eV lower). Valleys with a barrier of under 15 meV between them count as one.", "The undoped values hang on the gap, and the coefficient above all on the assumption that electrons and holes have the same relaxation time. At 600 K they hold only for a perfect crystal, since a real one's defects can outnumber so few carriers. At 600 K the coefficient can be tens of μV/K off, since the sums count no state over 18 kT from the Fermi level. At 300 K the gap is too wide for the sums to give them.", "The highest power factor is sought among the dopings of 10¹⁷ to 10²¹ per cm³ that give the coefficient the carriers' own sign, and leave the Fermi level within 0.5 eV of the gap. At 600 and 900 K it is still rising at one of those limits.", "The remaining notes are on the crystal's structure and ground state.", "Another structure of this formula, one from OQMD in space group Pmn2_1, lies 9 meV per atom below the crystal."]}, "run_times": {"this_property": ["r²SCAN single point, 2 runs (3 atoms): 6 s (144 k-points) and 11 s (600 k-points) on 4 vCPUs (AMD EPYC).", "r²SCAN single point with band energies, 3 runs (3 atoms, 144 k-points): from 6 s (bands at 35 k-points) to 8 s (bands at 127 k-points) on 4 vCPUs (AMD EPYC), summing to 20 s.", "r²SCAN+SOC single point with band energies (3 atoms, 144 k-points, bands at 72 k-points): 7 s on 4 vCPUs (AMD EPYC).", "r²SCAN+SOC single point with band energies, 2 runs (3 atoms, 144 k-points): 10 s (bands at 200 k-points) and 10 s (bands at 219 k-points) on 16 vCPUs (AMD EPYC).", "BoltzTraP2, band interpolation and Boltzmann transport (3 atoms, 12 bands, 451 irreducible k-points): 13 s on 4 vCPUs (Intel Xeon).", "BoltzTraP2, band interpolation and search for valleys (3 atoms, 12 bands, 451 irreducible k-points): 6 s on 4 vCPUs (Intel Xeon).", "Together these used 9.5 vCPU-minutes."]}}